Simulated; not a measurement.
{"what": "Modifying a surface, as before an etch: added N, on bare Si(111), with adatoms and rest atoms (2×2)", "coverage": "6 N atoms in the cell, which is 3.9 per nm², or 1/2 for each (1×1) cell of the unreconstructed face", "series": "The coverage changes, through 2, 4, 6, 12, 18 and 24 in the cell.", "method": "Plane-wave PAW DFT in our DFT code, with a smooth cutoff centred on 570 eV, a Γ-centred 3×3 mesh, a dipole correction, and Gaussian smearing of 0.02 eV, extrapolated to zero. Slabs and gases were relaxed in r²SCAN+rVV10. RPBE, rev-vdW-DF2 and HSE06 are single points on the r²SCAN+rVV10 structures and lattice, and of those only rev-vdW-DF2 has dispersion. The cell keeps the untreated lattice, so a modified layer can be strained. Energies have no zero-point, thermal or spin–orbit terms, and none is a barrier. Each slab's energy had a search for lower electronic states, spin-polarised ones included (a lighter one in HSE06). Each gas is the lowest of a few shapes, in each functional's own lowest spin, which needn't be the measured ground state.", "starting_surface": "H₁₂Si₇₅, over 153.5 Å². The slab was cut from the bulk crystal, with 3 bilayers, adatoms on T4 sites and an H-capped back. The lowest bilayer and its H are held. The (2×2) pattern is a model of the real face's larger 7×7 reconstruction.", "search": "Basin hopping with short anneals, on the learned potentials PET-MAD-XS and PET-MAD-S (1.6), which have no spin, tried 5,960 structures, with the added atoms on the surface, in its bonds and beneath it. From the lowest, 200 more were tried on another learned potential. The lowest structures at a neighbouring coverage (after a further search) were also tried here, first on a learned potential. The surface's own atoms could move, but none was added or lost. A structure didn't count if a molecule had come off, if two like added atoms had bonded, if one lay among the held atoms, or if it stood over 6 Å above the starting top. DFT calculated 21 of them and relaxed 13, with PET-MAD-S choosing the optimiser's steps. DFT ranked them without spin, apart from the few that had a search for lower states, and then tried 7 of the others again with spin. The lowest in this cell needn't be the real surface's form, nor one that it can reach.", "known_errors": "This kind's check against measurements passed for structures, and missed for energies and levels. In r²SCAN+rVV10, 25 bond lengths of adatoms on metals, Si and Ge were off by a mean 1.3% (0.03 Å), and the commonest site was right in all 30 layers, though for I on Ni(100) the lowest structure was a rebuilt one, and not the measured overlayer. It overbound H, O, Cl and I on metals by a mean 12% of the bond to the free atom (0.41 eV in 14 cases, against a mark of 8%), and by 28% in the four with a halogen. On those 14, rev-vdW-DF2 erred by 12% and RPBE by 5%. They take the lowest calculated coverage, which can be below the measured one. In r²SCAN+rVV10, eight changes of a work function, ionisation energy or electron affinity were off by a mean 38% (0.51 eV, against a mark of 25%), and 11 of 12 measured signs were right. The largest error was 87% (2.6 eV), for O on diamond, where the search found a rebuilt layer that the real surface needn't have. No binding energy was checked on a semiconductor. Against nine measured enthalpies of reactions among main-group gases, the bare electronic energies were off by a mean 2% (0.16 eV) in r²SCAN+rVV10, 8% in RPBE, 5% in rev-vdW-DF2 and 2% in HSE06. Against four of tungsten's fluorides, which also lack spin–orbit coupling, r²SCAN+rVV10 overbound by a mean 7% (0.9 eV). Removal energies haven't been checked against measurements, and aren't etch rates. They can jump by several eV between coverages, with how well the hole heals. Of about 1,600 whose remaining atoms another calculation also reached, a fifth were over 10% lower with the rest in its lowest known form. RPBE's removal energies can be far below the others'. In one test each on Si, TiN and HfO₂, relaxing the slabs in RPBE at its own volume raised them by 1, 5 and 19% (up to 0.65 eV), which closed under a fifth of that difference. A second search, twice as hard and from another seed, ended over 0.05 eV a cell above or below the first in 3 of 78 plain overlayers, and in 33 of 76 rebuilt layers. Those 33 differed by a median 3% of the mean reaction energy (0.04 eV), and four by over 10%. On the same structures and one k-point, VASP differed from our DFT code by a mean 0.7% in both 173 reaction energies (0.01 eV) and 100 removal energies (0.03 eV). Lower structures can still have been missed. A rebuilt layer's shift of levels depends on the structure that its search ended in, which all the methods share. In 76 such layers a second search moved it by a mean 22% (0.24 eV) in r²SCAN+rVV10, and by up to 2 eV, with a change of sign. It moved 78 plain overlayers' shifts by a mean 4%, and seven of those by 0.05 to 0.5 eV.", "lowest_structure_in_r²SCAN+rVV10": "Back bonds broken in the cell: 9. Added atoms that lie beneath a neighbour: 3. Atoms other than H, N, O, S and halogens that lie over 1.2 Å from the starting places that they best match: 2 Si (up to 1.9 Å).", "reaction_energies_eV (negative is downhill)": [{"reaction": "1/2 N₂(g) → N(surface)", "mean_from_the_starting_surface": {"r²SCAN+rVV10": -1.43, "RPBE": -0.79, "rev-vdW-DF2": -1.21, "HSE06": -1.25}, "methods_on_its_sign": "they agree", "mean_from_4_to_6_in_the_cell": {"r²SCAN+rVV10": -1.79, "RPBE": -1.06, "rev-vdW-DF2": -1.44, "HSE06": -1.59}}, {"reaction": "N(g) → N(surface)", "mean_from_the_starting_surface": {"r²SCAN+rVV10": -6.22, "RPBE": -5.85, "rev-vdW-DF2": -6.36, "HSE06": -6.15}, "methods_on_its_sign": "they agree"}, {"reaction": "NH₃(g) → N(surface) + 3/2 H₂(g)", "mean_from_the_starting_surface": {"r²SCAN+rVV10": -0.43, "RPBE": 0.01, "rev-vdW-DF2": -0.36, "HSE06": -0.14}, "methods_on_its_sign": "too near zero to tell"}], "taking_off_an_atom": {"about": "The energy to take one atom of the surface into the gas, alone or with ligands from within 5 Å. PET-MAD-S ranked up to 12 unlike atoms that have enough within that reach, mostly with only their own and the nearest others, and DFT relaxed what the easiest of those left behind. That had no further search, so each value is an upper bound on its reaction's energy in this cell. A lone atom was taken from a modified site. Bonds and moves are net changes, since a like atom can drop into the hole. Only these products were tried.", "from_this_surface": [{"leaves_as": "Si(g)", "its_unpaired_electrons_in_r²SCAN+rVV10": 2, "energy_eV": {"r²SCAN+rVV10": 6.53, "RPBE": 5.61, "rev-vdW-DF2": 5.97, "HSE06": 6.38}, "methods_on_the_sign": "they agree", "bonds_cut": {"Si–Si": 4}, "net_bonds_gained_by_the_rest": {"Si–Si": 1}, "atoms_tried": 6, "largest_move_of_the_rest_Å": 0.56}], "from_the_starting_surface": [{"leaves_as": "Si(g)", "its_unpaired_electrons_in_r²SCAN+rVV10": 2, "energy_eV": {"r²SCAN+rVV10": 5.23, "RPBE": 4.85, "rev-vdW-DF2": 5.2, "HSE06": 5.11}, "methods_on_the_sign": "they agree", "bonds_cut": {"Si–Si": 4}, "atoms_tried": 5, "largest_move_of_the_rest_Å": 0.53}]}, "the_modified_layer": {"about": "All in r²SCAN+rVV10, as means over each group. For the surface's own atoms, two numbers are the values before and after the modification. Bonds are judged by distance. A back bond joins two of the starting surface's atoms, other than H and terminal groups, and counts as broken once it's 25% longer or another atom has gone into it. ICOHP (more negative for a stronger covalent bond, and not a bond energy) and the bond order ICOBI come from our DFT code's own, still provisional projection, and compare only between bonds of the same elements. Bader's charges are left out where their basins are in doubt. Löwdin's depend on the projection, and show only trends.", "added_atoms": [{"atoms": "3 N, bonded to 3 Si, with at least one of those over 0.6 Å above it", "height_over_those_Å": -0.19, "Bader_charge_e": -2.36, "Löwdin_charge_e": -0.98, "N–Si": {"length_Å": 1.746, "range_Å": [1.68, 1.8], "ICOHP_eV": -7.51, "ICOBI": 0.79}}, {"atoms": "2 N, bonded to 3 Si", "height_over_those_Å": 0.67, "Bader_charge_e": -2.32, "Löwdin_charge_e": -0.93, "N–Si": {"length_Å": 1.773, "range_Å": [1.73, 1.8], "ICOHP_eV": -7.34, "ICOBI": 0.81}}, {"atoms": "1 N, bonded to 2 Si", "height_over_those_Å": 0.99, "Bader_charge_e": -2.23, "Löwdin_charge_e": -0.94, "N–Si": {"length_Å": 1.652, "ICOHP_eV": -9.74, "ICOBI": 1.13}}], "lowest_and_highest_added_atom_over_the_starting_top_Å": [-2.62, 1.03], "mean_distance_to_the_nearest_like_added_atom_Å": {"N": 2.55}, "the_surface's_atoms": [{"atoms": "2 Si, bonded to 1 N of the added atoms", "rise_Å": -0.07, "Bader_charge_e": [0.04, 0.95], "change_of_Löwdin_charge_e": 0.46, "back_bonds_an_atom": {"before": 4.0, "kept": 3.0, "broken": 1.0}, "kept_back_bonds": {"to": "Si", "length_Å": [2.365, 2.362], "ICOHP_eV": [-5.44, -5.52], "ICOBI": [0.912, 0.893]}}, {"atoms": "3 Si, bonded to 2 N of the added atoms", "rise_Å": -0.49, "Bader_charge_e": [0.28, null], "change_of_Löwdin_charge_e": 1.01, "back_bonds_an_atom": {"before": 3.3, "kept": 1.7, "broken": 1.7}, "kept_back_bonds": {"to": "Si", "length_Å": [2.378, 2.36], "ICOHP_eV": [-5.26, -5.55], "ICOBI": [0.942, 0.867]}}, {"atoms": "3 Si, bonded to 3 N of the added atoms", "rise_Å": 0.79, "Bader_charge_e": [-0.01, null], "change_of_Löwdin_charge_e": 1.16, "back_bonds_an_atom": {"before": 4.0, "kept": 1.0, "broken": 3.0}, "kept_back_bonds": {"to": "Si", "length_Å": [2.398, 2.364], "ICOHP_eV": [-5.02, -5.48], "ICOBI": [0.873, 0.797]}}], "broken_back_bonds_in_the_cell": 9, "the_cell's_net_and_summed_absolute_moments_μB": {"after": [-0.0, 1.8]}}, "levels_eV": {"about": "The edges are the highest filled and lowest empty levels on the mesh, from the vacuum over the top face. The whole slab's are often states of its untreated back, so the upper half's take only levels with a third or more of their weight above about the starting slab's middle, and can jump by 1 eV or more as a level crosses that share. They are a thin slab's, which may be surface states, and aren't the bulk's ionisation energy or electron affinity.", "edges": {"r²SCAN+rVV10": {"before": {"whole_slab": [-5.07, -4.35], "upper_half": [-5.07, -4.35]}, "after": {"whole_slab": [-4.99, -4.62], "upper_half": [-4.99, -4.62]}}, "HSE06": {"before": {"whole_slab": [-5.21, -4.15], "upper_half": [-5.21, -4.15]}, "after": {"whole_slab": [-5.14, -4.46], "upper_half": [-5.14, -4.46]}}}, "rise_of_the_vacuum_level_over_the_held_atoms'_potential": {"r²SCAN+rVV10": 0.14, "RPBE": 0.16, "rev-vdW-DF2": 0.19, "HSE06": 0.18}}, "other_structures": {"others_that_r²SCAN+rVV10_relaxed_to_within_0.01_to_0.2_eV_a_cell": 0, "some_with_other_sites_or_bonds (which needn't be the next lowest)": [{"r²SCAN+rVV10_energy_above_this_one_eV_a_cell": 0.22, "added_atoms": "4 N bonded to 3 Si; 2 N bonded to 3 Si, with at least one of those over 0.6 Å above it. Broken bonds of the surface's own: 9."}, {"r²SCAN+rVV10_energy_above_this_one_eV_a_cell": 0.63, "added_atoms": "2 N bonded to 2 Si; 2 N bonded to 3 Si; 2 N bonded to 3 Si, with at least one of those over 0.6 Å above it. Broken bonds of the surface's own: 8. New ones: 1."}]}, "structure": {"about": "Relaxed in r²SCAN+rVV10, in Cartesian Å, and without its 36 deepest atoms.", "cell": [[13.315, 0.0, 0.0], [-6.657, 11.531, 0.0], [0.0, 0.0, 29.0]], "added": ["N 4.89 5.01 12.76", "N 3.39 7.12 11.51", "N 7.69 4.83 11.49", "N 6.14 6.71 10.82", "N 3.91 7.66 9.16", "N 8.10 5.40 9.10"], "others": ["Si 3.47 5.48 12.07", "Si -1.97 7.85 12.04", "Si 11.12 0.25 11.83", "Si 5.94 5.04 11.47", "Si 2.34 0.20 11.11", "Si 5.66 9.95 10.79", "Si -4.05 8.10 10.78", "Si 4.83 7.75 10.65", "Si 2.29 4.07 10.56", "Si 7.79 6.36 10.54", "Si -1.24 5.97 10.53", "Si -1.06 9.49 10.50", "Si 12.16 1.96 10.48", "Si 9.12 0.05 10.44", "Si 5.54 1.78 10.43", "Si 8.53 4.03 10.16", "Si 2.41 7.55 10.09", "Si -5.38 9.95 10.05", "Si 1.21 1.97 10.02", "Si 10.93 3.95 9.94", "Si 1.24 9.60 9.90", "Si -2.31 11.42 9.89", "Si 4.61 3.84 9.81", "Si 7.76 1.88 9.73", "Si 0.97 5.79 9.65", "Si 11.25 0.02 9.41", "Si -2.20 7.76 9.40", "Si 7.76 9.62 7.62", "Si 1.14 1.98 7.57", "Si -2.22 3.88 7.51", "Si -2.24 11.53 7.50", "Si 1.13 9.65 7.48", "Si 4.33 7.68 7.47", "Si 4.48 3.87 7.45", "Si 7.85 5.70 7.42", "Si 7.76 1.88 7.38", "Si 1.06 5.75 7.33", "Si -2.23 7.73 7.13", "Si 11.13 0.03 7.12", "Si 6.64 7.68 6.77", "Si 3.35 1.94 6.68", "Si 0.11 0.02 6.66", "Si -0.03 3.81 6.64", "Si -0.04 11.51 6.64", "Si -3.40 9.67 6.62", "Si 9.97 1.99 6.62", "Si 3.32 5.75 6.62", "Si 6.67 3.84 6.61", "Si 0.04 7.73 6.60", "Si 3.31 9.60 6.60", "Si -3.30 5.75 6.57"]}, "run_times": ["r²SCAN+rVV10 relaxation of the starting surface in our DFT code, with other functionals' single points (87 atoms): 509 s on 16 vCPUs (AMD EPYC).", "r²SCAN+rVV10 relaxations of a gas in our DFT code, with other functionals' single points, 5 runs (1 to 4 atoms): 29 to 470 s each on 8 vCPUs (AMD EPYC, Intel Xeon).", "relaxations with the treatment undone, on the learned potential PET-MAD-S (1.6): 46 s on 16 vCPUs (AMD EPYC 9755).", "r²SCAN+rVV10 relaxations of the surfaces that products leave behind, in our DFT code, with other functionals' single points, 2 runs (86 to 92 atoms): 1,273 to 5,433 s each on 16 vCPUs (AMD EPYC, Intel Xeon 6975P-C).", "HSE06 single points in our DFT code, from r²SCAN+rVV10's states, 2 runs (87 to 93 atoms): 68 to 76 s each on one H100.", "basin hopping on the learned potentials PET-MAD-XS and PET-MAD-S (1.6), 3 runs (93 atoms): 1,074 to 1,902 s each on 16 vCPUs (AMD EPYC).", "random changes to structures, with no calculation: 6 s on 4 vCPUs (AMD EPYC).", "relaxations with a learned potential, and not DFT, 2 runs (93 atoms): 2 to 6 s each on one shared H100.", "r²SCAN+rVV10 relaxations of a coverage's candidates in our DFT code, with other functionals' single points, 3 runs (93 atoms): 2,359 to 25,402 s each on 16 vCPUs (Intel Xeon 6975P-C, Intel Xeon Platinum 8488C)."]}